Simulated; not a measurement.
{"material": "amorphous Al₂O₃ on InGaSb₂", "family": "amorphous insulators on silicon, germanium and other cubic channels", "design": {"channel": "InGaSb2", "host": "Al", "guest": "Al", "share": 0.2, "nitrogen": 0}, "what": "one periodic stack of amorphous Al₂O₃ and InGaSb₂(001), with two interfaces", "formula": "Al80Ga24In24O132Sb40", "method": "A stack is periodic, with two abrupt interfaces on InGaSb₂(001), and has no native oxide, interlayer, hydrogen or fixed charge. Both of the channel's faces end in Ga and In. The insulator has just enough extra anions to take the electrons of the faces' cut bonds. The channel is an unstrained, ordered cell of eight atoms, and not a random alloy. The insulator was melted and quenched between the faces by the learned potential PET-MAD, with every mass set to 25 u, under restraints that keep the channel whole, its back bonds free of anions, the anions apart and the film unpolarised. Then r²SCAN relaxed it for up to about eight steps at one k-point, with the channel's inner planes held, and lined up the two sides by the potentials at their atoms. The insulator's edges are medians over 6 cells of the glass alone, which PET-MAD quenched and r²SCAN relaxed. They are from PBE0 with 1/ε∞ of exact exchange, in one snapshot of PET-MAD's zero-point and 300 K vibrations. The channel's edges are HSE06's at r²SCAN's lattice, with the valence edge raised as spin–orbit coupling raises r²SCAN's. The code is our DFT code, but for the channel's lattice and spin–orbit shift and the glass's ε∞, which are VASP's.", "check_against_measurements": {"summary": "This method failed its check, against internal photoemission from one group on 12 channels and photoemission from seven groups on silicon. Between channels, a change in the insulator's conduction edge over the channel's valence edge was 0.68 eV off (root mean square), where 0.5 was allowed and predicting no change gives 0.70. A change of insulator was 0.69 eV off for electrons, against 0.64, and 0.87 for holes, against 0.92. Without silica, both were about twice as far off as predicting no change. Against internal photoemission, the conduction edges of insulators other than silica lay 0.5 eV too low on silicon, on average, and 0.5 eV too high on germanium. Barriers for holes were 0.7 eV too high on average, and Al₂O₃'s and HfO₂'s on silicon 0.9 to 2.3 eV too high. Nine of the alloy channels weren't compared, SiGe among them. The channel's gap, which the barrier for electrons subtracts, is unchecked, as are the density, the permittivity and the bonds.", "properties": {}}, "caveats": ["The potential feels no long-range field, and it sets where the ions near the interface end up, and so the interface's dipole. Melting eight pairs again in r²SCAN moved their mean barriers by up to 0.7 eV, and the standard errors leave that out.", "A stack has a gap if r²SCAN gives it over 0.3 eV at its one k-point. The others are averaged in, and the mean is unsound if they are the majority.", "By our own rule, a cell is partly crystallised if its cations' strongest Bragg peak is over half a perfect crystal's. Glassy ones have 0.15 to 0.4 of it, and some lie between.", "The hybrid's gaps of these glasses can miss those of real films by about 2 eV either way. Silica's is 9.9 eV against a measured 8.9 (Afanas'ev and Stesmans, 2000)."], "caution": "Some of these results are doubtful; see the notes after them.", "this_stack": {"electron_barrier_ev": 3.153, "hole_barrier_ev": 3.977, "r2scan_gap_at_one_k_point_ev": 0.973}, "mean_of_all_stacks": {"electron_barrier_ev": 3.011, "hole_barrier_ev": 4.119, "percent_with_a_gap": 90.0}, "partly_crystallised": false, "strongest_bragg_peak_of_the_cations": 0.19, "mean_atom_of_the_channel_faces": {"bonds_to_insulator_anions": 2.125, "bonds_to_insulator_cations": 0.625, "bonds_along_the_face": 0.0, "share_with_under_four_bonds": 0.125}, "largest_force_left_ev_angstrom": 0.114, "quench_ps": 14.1, "structure_from_learned_potential": {"lattice_angstrom": [[12.697, 0.0, 0.0], [0.0, 12.697, 0.0], [0.0, 0.0, 33.345]], "sites_fractional": [["Ga", 0.9957, 0.9937, 0.4686], ["In", 0.2779, 0.2602, 0.4785], ["Ga", 0.0266, 0.5028, 0.4732], ["In", 0.2351, 0.7124, 0.4533], ["Ga", 0.5373, 0.0281, 0.4804], ["In", 0.7477, 0.2414, 0.4675], ["Ga", 0.5048, 0.4404, 0.4973], ["In", 0.771, 0.7912, 0.4709], ["Sb", 0.122, 0.3611, 0.4281], ["Sb", 0.3948, 0.1221, 0.4313], ["Sb", 0.1113, 0.8727, 0.4223], ["Sb", 0.4049, 0.6033, 0.4263], ["Sb", 0.6074, 0.3795, 0.431], ["Sb", 0.8913, 0.1288, 0.421], ["Sb", 0.6008, 0.8739, 0.4288], ["Sb", 0.8892, 0.627, 0.4329], ["Ga", 0.0036, 0.253, 0.3777], ["In", 0.2533, 0.0019, 0.3815], ["Ga", 0.9957, 0.7475, 0.3785], ["In", 0.2514, 0.499, 0.3813], ["Ga", 0.4978, 0.2503, 0.3808], ["In", 0.7459, 0.9972, 0.3817], ["Ga", 0.4895, 0.7426, 0.3794], ["In", 0.7504, 0.5045, 0.3833], ["Sb", 0.1164, 0.125, 0.3332], ["Sb", 0.3836, 0.375, 0.3332], ["Sb", 0.1164, 0.625, 0.3332], ["Sb", 0.3836, 0.875, 0.3332], ["Sb", 0.6164, 0.125, 0.3332], ["Sb", 0.8836, 0.375, 0.3332], ["Sb", 0.6164, 0.625, 0.3332], ["Sb", 0.8836, 0.875, 0.3332], ["Ga", 0.0, 0.0, 0.2856], ["In", 0.25, 0.25, 0.2856], ["Ga", 0.0, 0.5, 0.2856], ["In", 0.25, 0.75, 0.2856], ["Ga", 0.5, 0.0, 0.2856], ["In", 0.75, 0.25, 0.2856], ["Ga", 0.5, 0.5, 0.2856], ["In", 0.75, 0.75, 0.2856], ["Sb", 0.1164, 0.375, 0.238], ["Sb", 0.3836, 0.125, 0.238], ["Sb", 0.1164, 0.875, 0.238], ["Sb", 0.3836, 0.625, 0.238], ["Sb", 0.6164, 0.375, 0.238], ["Sb", 0.8836, 0.125, 0.238], ["Sb", 0.6164, 0.875, 0.238], ["Sb", 0.8836, 0.625, 0.238], ["Ga", 0.0, 0.25, 0.1904], ["In", 0.25, 0.0, 0.1904], ["Ga", 0.0, 0.75, 0.1904], ["In", 0.25, 0.5, 0.1904], ["Ga", 0.5, 0.25, 0.1904], ["In", 0.75, 0.0, 0.1904], ["Ga", 0.5, 0.75, 0.1904], ["In", 0.75, 0.5, 0.1904], ["Sb", 0.1164, 0.125, 0.1428], ["Sb", 0.3836, 0.375, 0.1428], ["Sb", 0.1164, 0.625, 0.1428], ["Sb", 0.3836, 0.875, 0.1428], ["Sb", 0.6164, 0.125, 0.1428], ["Sb", 0.8836, 0.375, 0.1428], ["Sb", 0.6164, 0.625, 0.1428], ["Sb", 0.8836, 0.875, 0.1428], ["Ga", 0.0037, 0.991, 0.0936], ["In", 0.254, 0.2435, 0.0951], ["Ga", 0.9995, 0.4983, 0.096], ["In", 0.2515, 0.749, 0.0914], ["Ga", 0.4966, 0.002, 0.0965], ["In", 0.7435, 0.255, 0.095], ["Ga", 0.4913, 0.5095, 0.0948], ["In", 0.7465, 0.7571, 0.0943], ["Sb", 0.1201, 0.3772, 0.0503], ["Sb", 0.3668, 0.1009, 0.0477], ["Sb", 0.1185, 0.8701, 0.0416], ["Sb", 0.3886, 0.629, 0.0384], ["Sb", 0.6021, 0.3794, 0.0475], ["Sb", 0.882, 0.1277, 0.052], ["Sb", 0.631, 0.9052, 0.0499], ["Sb", 0.8833, 0.6224, 0.0487], ["Ga", 0.0146, 0.2364, 0.007], ["In", 0.2077, 0.0167, 0.9829], ["Ga", 0.0126, 0.7207, 0.9979], ["In", 0.2796, 0.4568, 0.9992], ["Ga", 0.4658, 0.2535, 0.01], ["In", 0.7759, 0.0261, 0.9902], ["Ga", 0.5335, 0.7695, 0.0036], ["In", 0.7124, 0.5385, 0.0065], ["O", 0.9395, 0.4431, 0.963], ["O", 0.0274, 0.517, 0.6809], ["Al", 0.0086, 0.1091, 0.9377], ["O", 0.7445, 0.0733, 0.6819], ["O", 0.1977, 0.7705, 0.5114], ["Al", 0.8346, 0.1188, 0.7201], ["O", 0.2402, 0.3642, 0.8406], ["Al", 0.7545, 0.115, 0.6308], ["O", 0.1851, 0.6061, 0.7314], ["O", 0.1243, 0.7639, 0.8965], ["O", 0.074, 0.0891, 0.5941], ["Al", 0.677, 0.9493, 0.7059], ["Al", 0.7842, 0.3031, 0.7829], ["O", 0.3198, 0.4992, 0.886], ["O", 0.8, 0.4221, 0.76], ["O", 0.3096, 0.0306, 0.5946], ["Al", 0.6093, 0.1722, 0.7432], ["Al", 0.7414, 0.3642, 0.6318], ["O", 0.658, 0.0834, 0.9501], ["O", 0.5032, 0.232, 0.9548], ["O", 0.5393, 0.8696, 0.601], ["Al", 0.1924, 0.0976, 0.6194], ["O", 0.8494, 0.6771, 0.6782], ["Al", 0.9453, 0.4798, 0.8751], ["O", 0.2022, 0.37, 0.5437], ["Al", 0.3042, 0.8405, 0.5308], ["O", 0.6338, 0.4471, 0.6164], ["O", 0.2066, 0.4193, 0.7447], ["O", 0.0607, 0.6282, 0.9571], ["O", 0.9161, 0.6139, 0.893], ["O", 0.3277, 0.2823, 0.6987], ["O", 0.3049, 0.9099, 0.8786], ["Al", 0.911, 0.9067, 0.6883], ["Al", 0.3501, 0.451, 0.8381], ["O", 0.6828, 0.2393, 0.6384], ["O", 0.6984, 0.5112, 0.8695], ["O", 0.8559, 0.0128, 0.8396], ["Al", 0.9865, 0.9487, 0.7591], ["O", 0.466, 0.3757, 0.8304], ["O", 0.0099, 0.0696, 0.7934], ["Al", 0.4969, 0.9682, 0.6381], ["O", 0.9153, 0.6048, 0.6165], ["Al", 0.779, 0.024, 0.5068], ["O", 0.2574, 0.9361, 0.7904], ["O", 0.2218, 0.6283, 0.6424], ["O", 0.4408, 0.8906, 0.7451], ["Al", 0.6793, 0.7636, 0.946], ["O", 0.4388, 0.5559, 0.5223], ["O", 0.424, 0.4065, 0.7449], ["Al", 0.743, 0.7378, 0.708], ["O", 0.9204, 0.8328, 0.8849], ["Al", 0.0057, 0.2664, 0.7596], ["O", 0.0497, 0.4691, 0.5951], ["O", 0.9019, 0.0191, 0.9441], ["Al", 0.8964, 0.55, 0.6657], ["O", 0.774, 0.8624, 0.683], ["Al", 0.1212, 0.5053, 0.6395], ["Al", 0.3001, 0.2311, 0.8433], ["Al", 0.3625, 0.229, 0.9407], ["O", 0.1614, 0.1571, 0.6688], ["O", 0.3427, 0.3084, 0.9852], ["O", 0.188, 0.4379, 0.9487], ["Al", 0.0858, 0.5081, 0.734], ["Al", 0.5567, 0.9278, 0.7739], ["Al", 0.4471, 0.3173, 0.7835], ["Al", 0.2983, 0.2919, 0.5699], ["O", 0.7098, 0.0001, 0.6038], ["Al", 0.855, 0.2488, 0.56], ["O", 0.2439, 0.5902, 0.5581], ["Al", 0.3615, 0.9752, 0.9217], ["O", 0.9801, 0.0258, 0.6716], ["O", 0.9879, 0.8327, 0.7229], ["O", 0.9633, 0.8415, 0.7959], ["Al", 0.4025, 0.6017, 0.9023], ["O", 0.4816, 0.7231, 0.6728], ["O", 0.1571, 0.9541, 0.6356], ["Al", 0.3177, 0.4804, 0.5359], ["O", 0.5153, 0.5587, 0.9267], ["O", 0.7628, 0.8682, 0.9606], ["O", 0.9533, 0.8505, 0.6398], ["Al", 0.7162, 0.7825, 0.7882], ["Al", 0.2501, 0.2874, 0.7455], ["O", 0.1995, 0.4035, 0.6516], ["O", 0.9806, 0.6007, 0.757], ["O", 0.5873, 0.4077, 0.5455], ["Al", 0.9875, 0.0972, 0.5526], ["Al", 0.579, 0.2423, 0.8406], ["O", 0.3625, 0.396, 0.4944], ["Al", 0.2959, 0.6678, 0.5982], ["O", 0.8603, 0.9313, 0.4814], ["Al", 0.4854, 0.6784, 0.5393], ["Al", 0.6098, 0.9627, 0.928], ["O", 0.9093, 0.2452, 0.8007], ["O", 0.3557, 0.7688, 0.8045], ["O", 0.93, 0.9697, 0.5775], ["O", 0.8136, 0.3675, 0.5882], ["O", 0.7, 0.6834, 0.9045], ["O", 0.852, 0.1238, 0.529], ["O", 0.8914, 0.5129, 0.8293], ["Al", 0.245, 0.8026, 0.9128], ["O", 0.0554, 0.056, 0.5098], ["O", 0.2766, 0.8036, 0.5852], ["Al", 0.947, 0.7369, 0.7581], ["Al", 0.9622, 0.9032, 0.8433], ["O", 0.1107, 0.0041, 0.7406], ["Al", 0.5144, 0.4006, 0.5945], ["O", 0.9546, 0.2341, 0.9539], ["Al", 0.5133, 0.6125, 0.7133], ["Al", 0.9478, 0.5547, 0.5671], ["O", 0.3831, 0.4041, 0.5756], ["Al", 0.9053, 0.4923, 0.7783], ["O", 0.7461, 0.2018, 0.748], ["O", 0.3303, 0.0947, 0.9448], ["Al", 0.8073, 0.9123, 0.5808], ["Al", 0.1504, 0.0306, 0.7955], ["O", 0.8104, 0.7316, 0.7542], ["O", 0.9857, 0.4616, 0.5244], ["O", 0.5513, 0.2291, 0.785], ["Al", 0.7313, 0.4264, 0.5502], ["O", 0.653, 0.6352, 0.6996], ["Al", 0.5977, 0.5938, 0.8882], ["O", 0.3772, 0.9101, 0.6535], ["O", 0.9527, 0.1909, 0.7187], ["O", 0.9956, 0.2548, 0.5526], ["O", 0.5593, 0.9205, 0.6798], ["O", 0.343, 0.5466, 0.7992], ["O", 0.4758, 0.3219, 0.6375], ["O", 0.2996, 0.7872, 0.7109], ["O", 0.4377, 0.1774, 0.853], ["Al", 0.5315, 0.7336, 0.6235], ["O", 0.6454, 0.6508, 0.621], ["Al", 0.3652, 0.0596, 0.5468], ["O", 0.2846, 0.2732, 0.9007], ["O", 0.2875, 0.891, 0.953], ["Al", 0.7186, 0.9875, 0.8463], ["O", 0.717, 0.9237, 0.5372], ["Al", 0.8848, 0.7358, 0.6308], ["O", 0.516, 0.6538, 0.7639], ["Al", 0.4384, 0.843, 0.6952], ["O", 0.4197, 0.7799, 0.5178], ["O", 0.1322, 0.2146, 0.7468], ["O", 0.0722, 0.4534, 0.8923], ["Al", 0.7168, 0.6633, 0.5744], ["O", 0.1442, 0.5858, 0.4835], ["O", 0.6481, 0.6796, 0.9871], ["Al", 0.0638, 0.374, 0.5552], ["O", 0.7054, 0.3085, 0.8255], ["Al", 0.7927, 0.6262, 0.8649], ["O", 0.8548, 0.169, 0.6041], ["O", 0.3381, 0.1939, 0.5357], ["Al", 0.2639, 0.6594, 0.6943], ["Al", 0.3115, 0.5096, 0.7486], ["Al", 0.5501, 0.2111, 0.6512], ["Al", 0.867, 0.3376, 0.9441], ["Al", 0.725, 0.3757, 0.8713], ["O", 0.0921, 0.9549, 0.8425], ["O", 0.9539, 0.7926, 0.9557], ["Al", 0.2344, 0.2769, 0.6598], ["O", 0.7829, 0.467, 0.6645], ["O", 0.3718, 0.5818, 0.7094], ["O", 0.6473, 0.833, 0.742], ["O", 0.5608, 0.8422, 0.9517], ["Al", 0.637, 0.2245, 0.9393], ["O", 0.8667, 0.9906, 0.7362], ["O", 0.3087, 0.9693, 0.5159], ["O", 0.0051, 0.1406, 0.8776], ["Al", 0.9354, 0.1293, 0.8315], ["O", 0.3384, 0.7087, 0.9174], ["O", 0.1245, 0.0338, 0.9234], ["O", 0.7801, 0.3219, 0.5199], ["O", 0.8551, 0.3759, 0.8917], ["O", 0.4654, 0.9591, 0.8187], ["O", 0.4901, 0.999, 0.903], ["Al", 0.6057, 0.9598, 0.5682], ["O", 0.0155, 0.6647, 0.5499], ["Al", 0.1376, 0.6565, 0.5297], ["O", 0.3282, 0.2458, 0.7864], ["Al", 0.4585, 0.3625, 0.6943], ["O", 0.6277, 0.2841, 0.8906], ["Al", 0.0595, 0.4928, 0.9462], ["O", 0.4865, 0.6284, 0.8552], ["O", 0.5093, 0.0275, 0.5386], ["O", 0.4371, 0.6664, 0.5929], ["O", 0.0846, 0.1225, 0.9871], ["O", 0.6674, 0.9036, 0.8088], ["Al", 0.214, 0.4026, 0.8952], ["O", 0.6288, 0.0987, 0.8446], ["O", 0.7007, 0.9281, 0.8919], ["O", 0.7987, 0.774, 0.5901], ["O", 0.7455, 0.702, 0.8271], ["O", 0.5379, 0.4841, 0.6853], ["O", 0.2586, 0.2248, 0.6115], ["Al", 0.0194, 0.974, 0.6222], ["Al", 0.0047, 0.7185, 0.9132], ["O", 0.5213, 0.0961, 0.6266], ["Al", 0.4994, 0.0545, 0.8544], ["O", 0.7921, 0.5554, 0.5543], ["Al", 0.2753, 0.9099, 0.6185], ["Al", 0.4375, 0.652, 0.8058], ["Al", 0.6519, 0.5403, 0.6598], ["O", 0.0084, 0.4057, 0.7589], ["O", 0.6214, 0.6948, 0.54], ["O", 0.5429, 0.2393, 0.7033], ["O", 0.6717, 0.0903, 0.4843], ["O", 0.6096, 0.0345, 0.7441], ["Al", 0.0715, 0.1076, 0.7054], ["O", 0.2094, 0.1197, 0.8363], ["Al", 0.3444, 0.8931, 0.8297], ["Al", 0.3164, 0.8392, 0.7591], ["O", 0.7403, 0.3001, 0.9588], ["Al", 0.876, 0.8885, 0.9306], ["Al", 0.1239, 0.062, 0.8733]]}, "structure_after_r2scan": {"lattice_angstrom": [[12.697, 0.0, 0.0], [0.0, 12.697, 0.0], [0.0, 0.0, 33.345]], "sites_fractional": [["Ga", 0.0028, 0.9929, 0.4697], ["In", 0.2836, 0.2587, 0.4799], ["Ga", 0.0319, 0.5019, 0.4747], ["In", 0.238, 0.7125, 0.4551], ["Ga", 0.5448, 0.0273, 0.4816], ["In", 0.755, 0.238, 0.4689], ["Ga", 0.5127, 0.4352, 0.499], ["In", 0.7822, 0.7901, 0.4695], ["Sb", 0.1265, 0.3591, 0.4296], ["Sb", 0.4001, 0.1212, 0.4326], ["Sb", 0.1154, 0.8704, 0.4229], ["Sb", 0.4078, 0.6067, 0.4273], ["Sb", 0.6131, 0.3738, 0.4326], ["Sb", 0.8961, 0.1277, 0.4215], ["Sb", 0.6066, 0.8712, 0.4307], ["Sb", 0.8951, 0.625, 0.4326], ["Ga", 0.0064, 0.255, 0.3779], ["In", 0.2558, 0.0032, 0.3821], ["Ga", 0.9979, 0.7485, 0.3782], ["In", 0.2537, 0.5, 0.3821], ["Ga", 0.499, 0.2504, 0.3811], ["In", 0.7468, 0.9979, 0.3822], ["Ga", 0.4913, 0.744, 0.3793], ["In", 0.7508, 0.5044, 0.3841], ["Sb", 0.1164, 0.125, 0.3332], ["Sb", 0.3836, 0.375, 0.3332], ["Sb", 0.1164, 0.625, 0.3332], ["Sb", 0.3836, 0.875, 0.3332], ["Sb", 0.6164, 0.125, 0.3332], ["Sb", 0.8836, 0.375, 0.3332], ["Sb", 0.6164, 0.625, 0.3332], ["Sb", 0.8836, 0.875, 0.3332], ["Ga", 0.0, 0.0, 0.2856], ["In", 0.25, 0.25, 0.2856], ["Ga", 0.0, 0.5, 0.2856], ["In", 0.25, 0.75, 0.2856], ["Ga", 0.5, 0.0, 0.2856], ["In", 0.75, 0.25, 0.2856], ["Ga", 0.5, 0.5, 0.2856], ["In", 0.75, 0.75, 0.2856], ["Sb", 0.1164, 0.375, 0.238], ["Sb", 0.3836, 0.125, 0.238], ["Sb", 0.1164, 0.875, 0.238], ["Sb", 0.3836, 0.625, 0.238], ["Sb", 0.6164, 0.375, 0.238], ["Sb", 0.8836, 0.125, 0.238], ["Sb", 0.6164, 0.875, 0.238], ["Sb", 0.8836, 0.625, 0.238], ["Ga", 0.0, 0.25, 0.1904], ["In", 0.25, 0.0, 0.1904], ["Ga", 0.0, 0.75, 0.1904], ["In", 0.25, 0.5, 0.1904], ["Ga", 0.5, 0.25, 0.1904], ["In", 0.75, 0.0, 0.1904], ["Ga", 0.5, 0.75, 0.1904], ["In", 0.75, 0.5, 0.1904], ["Sb", 0.1164, 0.125, 0.1428], ["Sb", 0.3836, 0.375, 0.1428], ["Sb", 0.1164, 0.625, 0.1428], ["Sb", 0.3836, 0.875, 0.1428], ["Sb", 0.6164, 0.125, 0.1428], ["Sb", 0.8836, 0.375, 0.1428], ["Sb", 0.6164, 0.625, 0.1428], ["Sb", 0.8836, 0.875, 0.1428], ["Ga", 0.0047, 0.9906, 0.0944], ["In", 0.2536, 0.244, 0.0952], ["Ga", 0.998, 0.4997, 0.0962], ["In", 0.2522, 0.7492, 0.0915], ["Ga", 0.4978, 0.0012, 0.0971], ["In", 0.7444, 0.2547, 0.0955], ["Ga", 0.4926, 0.5093, 0.0948], ["In", 0.7482, 0.7555, 0.094], ["Sb", 0.1189, 0.3781, 0.0507], ["Sb", 0.3677, 0.0994, 0.0484], ["Sb", 0.1193, 0.8715, 0.0425], ["Sb", 0.3897, 0.6288, 0.0388], ["Sb", 0.604, 0.3786, 0.0481], ["Sb", 0.8836, 0.1266, 0.0529], ["Sb", 0.6337, 0.907, 0.0502], ["Sb", 0.882, 0.6199, 0.0474], ["Ga", 0.0168, 0.235, 0.0084], ["In", 0.2118, 0.0162, 0.9843], ["Ga", 0.0182, 0.7177, 0.9997], ["In", 0.2824, 0.455, 0.0014], ["Ga", 0.4694, 0.2518, 0.0116], ["In", 0.7815, 0.0237, 0.9909], ["Ga", 0.5342, 0.7698, 0.0044], ["In", 0.7092, 0.5358, 0.0054], ["O", 0.9478, 0.4417, 0.9646], ["O", 0.0367, 0.5138, 0.6822], ["Al", 0.0145, 0.1097, 0.9388], ["O", 0.7529, 0.0708, 0.6837], ["O", 0.2035, 0.7686, 0.5137], ["Al", 0.8419, 0.1173, 0.7219], ["O", 0.2471, 0.3634, 0.8419], ["Al", 0.761, 0.1122, 0.6324], ["O", 0.1947, 0.6041, 0.733], ["O", 0.1341, 0.7604, 0.8977], ["O", 0.0821, 0.0865, 0.5958], ["Al", 0.686, 0.9472, 0.7079], ["Al", 0.7924, 0.3027, 0.7846], ["O", 0.3266, 0.4985, 0.8871], ["O", 0.8095, 0.4213, 0.7617], ["O", 0.3188, 0.0278, 0.5963], ["Al", 0.6173, 0.171, 0.745], ["Al", 0.7499, 0.3612, 0.6333], ["O", 0.6631, 0.087, 0.9521], ["O", 0.5078, 0.2337, 0.9564], ["O", 0.5481, 0.8665, 0.6028], ["Al", 0.201, 0.0944, 0.6209], ["O", 0.8591, 0.6742, 0.6801], ["Al", 0.9521, 0.4798, 0.8767], ["O", 0.2102, 0.3669, 0.5449], ["Al", 0.3112, 0.8372, 0.5327], ["O", 0.6418, 0.4437, 0.6183], ["O", 0.2153, 0.4171, 0.746], ["O", 0.0686, 0.6264, 0.9592], ["O", 0.9233, 0.6142, 0.8952], ["O", 0.336, 0.2791, 0.7002], ["O", 0.3126, 0.9092, 0.8801], ["Al", 0.9198, 0.9044, 0.69], ["Al", 0.3567, 0.4503, 0.8391], ["O", 0.6901, 0.2368, 0.64], ["O", 0.707, 0.5141, 0.8717], ["O", 0.8641, 0.0123, 0.8422], ["Al", 0.9939, 0.9473, 0.7611], ["O", 0.4726, 0.3749, 0.8317], ["O", 0.0178, 0.0676, 0.7954], ["Al", 0.5065, 0.9648, 0.64], ["O", 0.9233, 0.601, 0.6183], ["Al", 0.7864, 0.0215, 0.5083], ["O", 0.2662, 0.935, 0.7919], ["O", 0.23, 0.6248, 0.6437], ["O", 0.4503, 0.889, 0.7468], ["Al", 0.6852, 0.7676, 0.9482], ["O", 0.4485, 0.5512, 0.524], ["O", 0.432, 0.4046, 0.7462], ["Al", 0.7526, 0.7342, 0.7099], ["O", 0.9281, 0.8312, 0.8869], ["Al", 0.014, 0.2646, 0.7607], ["O", 0.0583, 0.4651, 0.5965], ["O", 0.909, 0.0185, 0.9459], ["Al", 0.9053, 0.5467, 0.6674], ["O", 0.7831, 0.8598, 0.6857], ["Al", 0.13, 0.5016, 0.6407], ["Al", 0.3072, 0.2307, 0.8445], ["Al", 0.3671, 0.2295, 0.9424], ["O", 0.1706, 0.1536, 0.6704], ["O", 0.3465, 0.3075, 0.9875], ["O", 0.1959, 0.4373, 0.9498], ["Al", 0.0956, 0.5058, 0.7351], ["Al", 0.5659, 0.9266, 0.7758], ["Al", 0.4549, 0.3158, 0.7848], ["Al", 0.3065, 0.2888, 0.5712], ["O", 0.7177, 0.9966, 0.6057], ["Al", 0.8633, 0.2451, 0.5615], ["O", 0.2528, 0.5871, 0.5595], ["Al", 0.3662, 0.9765, 0.9233], ["O", 0.9895, 0.0226, 0.6733], ["O", 0.9956, 0.8318, 0.7252], ["O", 0.9703, 0.8403, 0.798], ["Al", 0.4096, 0.6002, 0.9035], ["O", 0.4912, 0.7206, 0.6743], ["O", 0.166, 0.9513, 0.6371], ["Al", 0.3264, 0.4773, 0.5373], ["O", 0.5224, 0.5575, 0.9281], ["O", 0.7763, 0.8633, 0.9641], ["O", 0.963, 0.8465, 0.6419], ["Al", 0.7282, 0.7849, 0.7904], ["Al", 0.2581, 0.2852, 0.7466], ["O", 0.2081, 0.4002, 0.6532], ["O", 0.9907, 0.5993, 0.7584], ["O", 0.5958, 0.4025, 0.5473], ["Al", 0.9963, 0.0933, 0.5541], ["Al", 0.5863, 0.2429, 0.8422], ["O", 0.3704, 0.3925, 0.4959], ["Al", 0.3045, 0.6646, 0.5997], ["O", 0.8677, 0.93, 0.4823], ["Al", 0.4931, 0.6743, 0.541], ["Al", 0.6126, 0.9681, 0.9294], ["O", 0.9176, 0.2438, 0.8021], ["O", 0.3644, 0.7682, 0.8063], ["O", 0.939, 0.9657, 0.5795], ["O", 0.822, 0.3642, 0.5897], ["O", 0.705, 0.6857, 0.907], ["O", 0.861, 0.1193, 0.5309], ["O", 0.9035, 0.5107, 0.8304], ["Al", 0.2537, 0.8017, 0.9142], ["O", 0.0641, 0.0524, 0.5112], ["O", 0.2855, 0.8005, 0.5873], ["Al", 0.9559, 0.7351, 0.7599], ["Al", 0.97, 0.9019, 0.8454], ["O", 0.1183, 0.0021, 0.7426], ["Al", 0.5228, 0.3976, 0.5961], ["O", 0.9563, 0.2324, 0.9554], ["Al", 0.521, 0.6097, 0.7141], ["Al", 0.9558, 0.5513, 0.5688], ["O", 0.3916, 0.4008, 0.5771], ["Al", 0.9156, 0.4908, 0.7795], ["O", 0.754, 0.201, 0.7498], ["O", 0.3355, 0.0952, 0.9469], ["Al", 0.8156, 0.9094, 0.5824], ["Al", 0.1585, 0.0285, 0.7972], ["O", 0.8195, 0.7289, 0.7563], ["O", 0.9931, 0.4591, 0.5261], ["O", 0.5592, 0.228, 0.7869], ["Al", 0.7402, 0.4228, 0.5517], ["O", 0.662, 0.6325, 0.7015], ["Al", 0.6044, 0.5951, 0.8898], ["O", 0.3865, 0.9075, 0.6555], ["O", 0.9605, 0.1886, 0.72], ["O", 0.0036, 0.2514, 0.5542], ["O", 0.569, 0.9175, 0.6817], ["O", 0.3493, 0.5455, 0.8004], ["O", 0.4835, 0.3196, 0.6393], ["O", 0.3097, 0.7841, 0.7127], ["O", 0.4441, 0.1777, 0.8543], ["Al", 0.5407, 0.7298, 0.6248], ["O", 0.6549, 0.6473, 0.6228], ["Al", 0.3733, 0.0565, 0.5482], ["O", 0.2903, 0.2728, 0.9023], ["O", 0.2938, 0.8908, 0.9545], ["Al", 0.7264, 0.9882, 0.8493], ["O", 0.7257, 0.9214, 0.5389], ["Al", 0.8939, 0.7323, 0.6323], ["O", 0.5194, 0.6516, 0.7644], ["Al", 0.4485, 0.84, 0.697], ["O", 0.425, 0.7741, 0.5198], ["O", 0.14, 0.2126, 0.7481], ["O", 0.0792, 0.4528, 0.8937], ["Al", 0.7255, 0.6605, 0.576], ["O", 0.1497, 0.5842, 0.4852], ["O", 0.6499, 0.6823, 0.9888], ["Al", 0.0716, 0.3707, 0.5564], ["O", 0.713, 0.31, 0.827], ["Al", 0.7993, 0.6313, 0.8684], ["O", 0.8613, 0.1663, 0.6058], ["O", 0.3459, 0.1907, 0.537], ["Al", 0.2725, 0.6571, 0.6955], ["Al", 0.3196, 0.5081, 0.7495], ["Al", 0.5576, 0.2086, 0.653], ["Al", 0.8721, 0.3388, 0.9457], ["Al", 0.7315, 0.3779, 0.8726], ["O", 0.0999, 0.9534, 0.8446], ["O", 0.9694, 0.7946, 0.9573], ["Al", 0.2435, 0.2736, 0.6611], ["O", 0.7918, 0.4641, 0.6661], ["O", 0.3794, 0.5773, 0.7095], ["O", 0.6571, 0.8326, 0.7449], ["O", 0.5689, 0.8482, 0.9541], ["Al", 0.6417, 0.2283, 0.9409], ["O", 0.8744, 0.9896, 0.7382], ["O", 0.3166, 0.9657, 0.5177], ["O", 0.013, 0.1405, 0.8792], ["Al", 0.9435, 0.1285, 0.8331], ["O", 0.3481, 0.7085, 0.919], ["O", 0.1301, 0.0321, 0.9251], ["O", 0.7877, 0.3172, 0.5215], ["O", 0.8608, 0.377, 0.8935], ["O", 0.4742, 0.9584, 0.8203], ["O", 0.4942, 0.0018, 0.9044], ["Al", 0.614, 0.9565, 0.5695], ["O", 0.0237, 0.6617, 0.5523], ["Al", 0.1451, 0.6536, 0.5316], ["O", 0.3356, 0.2451, 0.7879], ["Al", 0.4667, 0.3609, 0.6957], ["O", 0.6338, 0.2865, 0.8921], ["Al", 0.0673, 0.4913, 0.9476], ["O", 0.4936, 0.6271, 0.8565], ["O", 0.5176, 0.0246, 0.54], ["O", 0.4454, 0.6619, 0.5947], ["O", 0.091, 0.1249, 0.988], ["O", 0.6768, 0.9048, 0.8114], ["Al", 0.2208, 0.402, 0.8964], ["O", 0.6361, 0.0996, 0.8473], ["O", 0.7071, 0.9305, 0.8952], ["O", 0.8074, 0.7712, 0.592], ["O", 0.7556, 0.7053, 0.8297], ["O", 0.5469, 0.4814, 0.687], ["O", 0.2666, 0.2216, 0.6128], ["Al", 0.0284, 0.9709, 0.6238], ["Al", 0.0147, 0.7173, 0.915], ["O", 0.5304, 0.093, 0.6288], ["Al", 0.506, 0.0556, 0.8556], ["O", 0.8003, 0.552, 0.556], ["Al", 0.2847, 0.9072, 0.6205], ["Al", 0.4442, 0.6503, 0.8069], ["Al", 0.661, 0.5372, 0.6615], ["O", 0.0176, 0.4037, 0.7598], ["O", 0.628, 0.6917, 0.5426], ["O", 0.551, 0.2373, 0.7051], ["O", 0.6789, 0.0894, 0.4865], ["O", 0.6184, 0.0333, 0.746], ["Al", 0.0802, 0.1052, 0.7069], ["O", 0.2167, 0.1186, 0.838], ["Al", 0.353, 0.8922, 0.8312], ["Al", 0.3257, 0.8379, 0.7606], ["O", 0.744, 0.3055, 0.9606], ["Al", 0.8869, 0.8868, 0.9331], ["Al", 0.1314, 0.061, 0.8751]]}, "definitions": "The barrier for holes is the channel's valence edge less the insulator's, and that for electrons is the insulator's conduction edge less the channel's. By our own rule, the glass's valence edge passes over one filled level for every 20 anions, which in oxides usually puts it 0.2 to 0.7 eV under the highest, and with nitrogen can put it further. Its conduction edge passes over up to as many empty levels that are spread over fewer than ten atoms.", "notes_on_the_results": {"caveats": ["The channel has next to no gap in this calculation, and any that the real one has would lower the barrier for electrons."]}, "run_times": ["r²SCAN and HSE06 on the channel's crystal in our DFT code (8 atoms): 296 s on 16 vCPUs (Intel Xeon).", "melt, quench and vibrations of the glass with PET-MAD, 6 runs (125 atoms): 1,840 to 2,189 s each on 4 vCPUs (Intel Xeon).", "r²SCAN relaxation of the glass in our DFT code, 6 runs (125 atoms): 111 to 282 s each on 16 vCPUs (AMD EPYC, Intel Xeon).", "levels of the glass in our DFT code, once with HSE06 and twice with dielectric-dependent PBE0, 6 runs (125 atoms): 141 to 354 s each on 16 vCPUs (AMD EPYC, Intel Xeon).", "melt and quench of the insulator on the channel with PET-MAD, 10 runs (300 atoms): 671 to 3,000 s each on 16 vCPUs (AMD EPYC, Intel Xeon).", "r²SCAN relaxation of the stack in our DFT code, 10 runs (300 atoms): 267 to 737 s each on 16 vCPUs (AMD EPYC, Intel Xeon)."]}